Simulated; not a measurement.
{"formula": "CaLa2CBi", "space_group": "P4/mmm", "property": "orbital make-up of the electronic states", "method": {"name": "r²SCAN+rVV10, with Löwdin's projections of the states", "program": "our DFT code", "known_error": "In our tests on 61 crystals, our DFT code and VASP agreed within 0.05 eV on a centre and 1 point on a share nine times in ten, but another choice of orbitals often changes a share by 10 to 60% of itself, and typically moves a centre by 0.1 eV, or by 0.3 for an early metal's d and 0.7 for a metal's p."}, "notes": ["Our DFT code projects the states on free atoms' orbitals, made orthogonal by Löwdin's method, and our own script averages over energy, so counts and shares are approximate.", "A shell's centre is the mean energy of the middle 80% of its filled states, over all its element's atoms, and its marks are the means around their 10% and 90% points. Its count includes its share of the bonds, so a formally empty shell has one too.", "Energies are from the Fermi level, and states are counted down to −12 eV, or −17 for La 5d, C 2p, Bi 6s and Bi 6p. A shell may have gaps between its marks, so its centre is a mean and needn't be a level. Weight in a distant band can pull a mark far out, and the centre too.", "Densities of states are of both spins, and are converged to about 5%, except beside narrow peaks and in dips. Those at the Fermi level are averaged over about 0.1 eV, so beside a steep edge they take in its tail.", "The rest of the states lies in shells that aren't named, such as most elements' outer s, or in no orbital, as between the atoms. Most metals' empty p shells aren't projected on, so their neighbours' counts and shares take in part of that weight.", "The empty d shell of Ca is projected on for the shares, and not for the counts.", "The d shells of Ca and La are wide enough to take in part of the neighbours' states, so their weight in the filled states and at the Fermi level can be too high.", "The f shell of La is empty in the free atom, so its count is mixed in from other states, and its weight in the filled states and at the Fermi level depends much on the projection.", "These states are calculated without spin–orbit coupling, which would split Bi 6p."], "values": {"filled_shells": {"La 5d": {"electrons_per_atom": 2.1, "centre_eV": null, "lower_mark_eV": null, "upper_mark_eV": -0.4}, "La 4f": {"electrons_per_atom": 0.2, "centre_eV": -1.65, "lower_mark_eV": -4.6, "upper_mark_eV": -0.3}, "C 2p": {"electrons_per_atom": 3.4, "centre_eV": -1.94, "lower_mark_eV": -3.1, "upper_mark_eV": -0.8}, "Bi 6s": {"electrons_per_atom": 1.7, "centre_eV": -11.27, "lower_mark_eV": -11.4, "upper_mark_eV": -11.2}, "Bi 6p": {"electrons_per_atom": 3.9, "centre_eV": -2.87, "lower_mark_eV": -3.7, "upper_mark_eV": -2.2}}, "states_at_the_fermi_level_per_eV_per_atom": 0.48, "mean_states_per_eV_per_atom_in_ranges_from_the_fermi_level": {"−1.5 to 0 eV": 0.37, "−0.3 to 0 eV": 0.41, "0 to 0.3 eV": 0.55, "0 to 1.5 eV": 1.02}, "shares_at_the_fermi_level_percent": {"La 5d": 61, "Ca 3d": 14, "C 2p": 8, "La 4f": 8, "Bi 6p": 2, "Bi 6s": 1, "the rest": 7}, "states_at_the_fermi_level_per_eV_per_atom_of_its_element": {"Ca 3d": 0.32, "La 5d": 0.73, "La 4f": 0.092, "C 2p": 0.19, "Bi 6s": 0.013, "Bi 6p": 0.052}}, "structure": {"cell": {"a": 5.207, "c": 5.024}, "sites": [["Ca", "1a", 0, 0, 0], ["La", "2e", 0, 0.5, 0.5], ["C", "1b", 0, 0, 0.5], ["Bi", "1c", 0.5, 0.5, 0]], "relaxed_in": "r²SCAN+rVV10", "starting_structure": "a calculated one from the Alexandria database"}, "ground_state": {"method": "r²SCAN+rVV10", "program": "our DFT code", "energy_above_hull_meV_per_atom": 30, "magnetic_order": "none"}, "notes_on_the_results": {"notes": ["Part of La 5d lies far down, among the s bands, which pull its lower mark down to −7.3 eV, and can pull its centre too, which comes out at −2.40 eV, so neither is given as a value.", "Within 1.5 eV of the Fermi level the density of states, per eV and atom and averaged over about 0.1 eV, is highest (1.58) at +1.15 eV. Within 1.5 eV of the Fermi level it is lowest (0.22) at −0.50 eV."]}, "run_times": {"this_property": ["Our DFT code, r²SCAN+rVV10 single point with density of states, 2 runs (5 atoms, 7×7×7 k-mesh, 13×13×13 k-mesh for the density of states): 26 to 27 s each on 4 vCPUs (AMD EPYC).", "Of these, the runs added for the analysis of the shells (methods run: r²SCAN+rVV10) used 1.7 vCPU-minutes.", "Of these, the runs added for the analysis of the Fermi level (methods run: r²SCAN+rVV10) used 1.8 vCPU-minutes.", "A calculation may also rest on runs that weren't added for it."]}}